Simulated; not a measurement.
{"formula": "BeSe", "space_group": "F-43m", "property": "Raman spectrum", "method": {"name": "harmonic modes at Γ, from force constants, Born charges and Raman tensors by perturbation theory in r²SCAN, with Placzek's formula for a powder's areas at 532 nm and 300 K, off resonance", "program": "The DFT code, with our own scripts for the modes, their symmetries and their areas", "known_error": "In our tests on 40 insulators, half of 110 measured Raman lines were met within 1.4%, and nine in ten within 7%; the line of largest area was the one that is measured strongest in 8 of 10 crystals (whose spectra we took from memory), and no efficiency was set against a measured one."}, "notes": ["Stability away from Γ wasn't calculated.", "The remaining notes are on the crystal's structure and ground state.", "The gap in r²SCAN is typically 20 to 30% too narrow, by our tests."], "structure": {"cell": {"a": 5.163}, "sites": [["Be", "4a", 0, 0, 0], ["Se", "4c", 0.25, 0.25, 0.25]], "relaxed_in": "r²SCAN", "starting_structure": "a calculated one from the Materials Project"}, "values": {"lines_allowed_by_symmetry": 1, "strongest_line_cm-1": 496, "strongest_line_percent_of_area": 100, "strongest_line_efficiency_1e-9_per_cm_per_sr": 240, "total_efficiency_1e-9_per_cm_per_sr": 240, "lines": [{"frequency_cm-1": 496, "symmetry": "T2", "area_percent_of_strongest": 100, "kinetic_energy_and_motion": "Be 90%"}], "optical_modes_by_where_symmetry_allows_them": {"Raman and infrared": "T2"}, "mean_electronic_permittivity": 5.57}, "measured": ["The measured highest Raman-active phonon that isn't an LO mode is 501 cm⁻¹, by Raman spectroscopy, on a film (Pages et al., Applied Physics Letters, 2000).", "A measured frequency includes anharmonicity, which a harmonic one leaves out, and a mode that the measurement doesn't see can lie higher.", "Measured: electronic permittivity 6.1."], "ground_state": {"method": "r²SCAN", "program": "dft", "energy_above_hull_meV_per_atom": 0, "magnetic_order": "none"}, "notes_on_the_results": {"notes": ["Polar modes are given at their transverse frequencies, with only the Raman area that is scattered near those. Their longitudinal and oblique waves scatter at other frequencies, up to 574 cm⁻¹, and are left out of the lines, the total and the shares."]}, "run_times": {"this_property": ["r²SCAN DFPT Γ-point phonons, permittivity and Born charges with their ground state (2 atoms, 7×7×7 k-mesh, 8×8×8 k-mesh for the field's response in a reduced basis): 15 s on 4 vCPUs (AMD EPYC).", "r²SCAN DFPT Raman tensors and χ⁽²⁾ with their ground state (2 atoms, 5×5×5 k-mesh, 10×10×10 k-mesh for the field's response in a reduced basis): 56 s on one H100 GPU.", "Together these used 60 vCPU-seconds and 56 s of an H100."]}}